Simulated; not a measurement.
{"formula": "SrNiSn3", "space_group": "I4mm", "property": "surface energy and work function", "of": {"face": "(0 0 1)", "terminations": ["Sr, with Sn at 0.75 Å beneath it as cut", "Ni, with 2 Sn at 0.99 Å beneath it as cut"]}, "method": {"name": "r²SCAN on a slab", "program": "dft", "known_error": "In our r²SCAN tests, work functions were 0.2 eV too low on average and up to 0.7 (37 faces of 16 crystals), and five elements' mean surface energies within 21% of measurement; compounds' are untested."}, "notes": ["The slab has no spin, so any moment that Ni would take up at the face is left out.", "The surface stress is rough: in our test on one face of a metal, it went from 0.8 to 1.9 N/m with the mesh and the thickness.", "The cut breaks 17.8 Sr–Ni (3.78 Å), 17.8 Sr–Sn (3.62 Å) and 4.5 Ni–Sn (2.49 Å) bonds per nm², for the two new faces together.", "The slab's two sides differ, so its energy and stress are their means, and any pair of numbers is in the order of the terminations.", "The slab is bare and stoichiometric. A learned potential (PET-OMat) chose its cut and starting positions, from which r²SCAN relaxed it, with its middle held. A reconstruction may have been missed, and no other thickness was tried.", "The values leave out spin–orbit coupling."], "values": {"mean_surface_energy_J_per_m2": 0.79, "work_function_eV": [2.5, 4.53], "mean_tensile_surface_stress_averaged_over_directions_N_per_m": -0.4, "outer_atoms_move_out_from_slab_middle_A": [{"Sr": -0.24}, {"Ni": -0.29}]}, "structure": {"cell": {"a": 4.74, "c": 10.919}, "sites": [["Sr", "2a", 0, 0, 0], ["Ni", "2a", 0, 0, 0.3408], ["Sn", "2a", 0, 0, 0.5688], ["Sn", "4b", 0, 0.5, 0.2499]], "relaxed_in": "r²SCAN", "starting_structure": "a measured one from the Crystallography Open Database", "slab": {"atoms": 15, "thickness_A": 16.4, "surface_cell": {"a": 4.74, "b": 4.74, "gamma": 90.0}}}, "ground_state": {"method": "r²SCAN", "program": "dft", "energy_above_hull_meV_per_atom": 7, "magnetic_order": "none"}, "run_times": {"this_property": ["The learned potential PET-OMat, first guess at the structure, which DFT may not use (5 atoms): 12 s on 4 vCPUs (AMD EPYC).", "The learned potential PET-OMat, screening and relaxations of candidate slabs, 3 runs (at most 112 atoms): from 24 s (1 face) to 3.4 min (12 faces) on 16 vCPUs, summing to 4.2 min.", "r²SCAN relaxation in a fixed cell, 4 runs (cell with vacuum): from 17 s (15 atoms, 64 k-points, 4 steps) to 98 s (40 atoms, 24 k-points, 5 steps) on 16 vCPUs (AMD EPYC), summing to 4.5 min.", "r²SCAN single point, 5 runs: from 36 s (5 atoms, 1,680 k-points) to 2.4 min (40 atoms, 54 k-points, cell with vacuum) on 16 vCPUs (AMD EPYC), summing to 6.3 min.", "r²SCAN single point, 3 runs: from 23 s (5 atoms, 12×12×12 k-mesh) to 64 s (5 atoms, 2,160 k-points) on 4 vCPUs (AMD EPYC), summing to 2.2 min.", "Together these used 4.2 vCPU-hours.", "These runs were for 4 cuts of its faces together."]}}